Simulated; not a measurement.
{"formula": "Nb2RhS6", "space_group": "C2/m", "property": "plasma frequency and Fermi velocity", "method": {"name": "r²SCAN+rVV10", "program": "The DFT code and BoltzTraP2 26.3.1", "known_error": "In our tests on 28 metals, its plasma frequencies missed the measured ones by 13% in the median and were mostly too high, most of all in the magnets Fe and FeSn, at 1.7 and 2.6 times the measured."}, "notes": ["BoltzTraP2 interpolated the bands from 908 irreducible k-points. The sums over the Fermi surface are at 300 K, without spin–orbit coupling. The plasma frequency is Drude's, unscreened. All electrons are taken to have one mean free path λ, which isn't calculated. Correlations that make electrons heavier are left out."], "structure": {"cell": {"a": 12.012, "b": 3.215, "c": 9.984, "beta": 116.4}, "sites": [["Rh", "2a", 0, 0, 0], ["Nb", "4i", 0.3168, 0, 0.7091], ["S", "4i", 0.0092, 0, 0.2364], ["S", "4i", 0.2148, 0, 0.1233], ["S", "4i", 0.3399, 0, 0.4605]], "relaxed_in": "r²SCAN+rVV10", "starting_structure": "a calculated one from the Alexandria database"}, "values": {"plasma_frequency_eV": 2.38, "rms_fermi_velocity_1e5_m_per_s": 4.38, "resistivity_times_mean_free_path_1e-16_ohm_m2": 38.6, "lowest_plasma_frequency_eV": 0.38, "highest_plasma_frequency_eV": 3.89, "resistivity_times_mean_free_path_along_best_axis_1e-16_ohm_m2": 14.7, "resistivity_times_mean_free_path_along_worst_axis_1e-16_ohm_m2": null}, "ground_state": {"method": "r²SCAN+rVV10", "program": "dft", "energy_above_hull_meV_per_atom": 57, "magnetic_order": "none"}, "notes_on_the_results": {"notes": ["The plasma frequency is 3.89 eV along b, 1.30 at 12° from the normal to the ab plane and 0.38 at 12° from a, with a root mean square of 2.38. On their own k-mesh, these sums have 0.22 states per eV and atom at the Fermi level.", "The resistivity times λ is 14.7 × 10⁻¹⁶ Ω m² along b, 113 at 12° from the normal to the ab plane and 1200 at 12° from a, with a harmonic mean of 38.6. A product of over 999 isn't given as a value, since it is only rough, and the k-mesh's noise can make it far too low."]}, "run_times": {"this_property": ["r²SCAN+rVV10 single point with band energies, 5 runs (9 atoms, 288 k-points): from 5 s (bands at 125 k-points) to 20 s (bands at 908 k-points) on 16 vCPUs (AMD EPYC), summing to 56 s.", "BoltzTraP2, band interpolation and Boltzmann transport, 3 runs (9 atoms, 3 bands): from 3 s (125 irreducible k-points) to 5 s (908 irreducible k-points) on 4 vCPUs (AMD EPYC), summing to 12 s.", "Together these used 16 vCPU-minutes."]}}